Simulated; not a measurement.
{"formula": "BaCaSbF7", "space_group": "P2_1/c", "property": "orbital make-up of the electronic states", "method": {"name": "r²SCAN, with Löwdin's projections of the states", "program": "our DFT code", "known_error": "In our tests on 61 crystals, our DFT code and VASP agreed within 0.05 eV on a centre and 1 point on a share nine times in ten, but another choice of orbitals often changes a share by 10 to 60% of itself, and typically moves a centre by 0.1 eV, or by 0.3 for an early metal's d and 0.7 for a metal's p."}, "notes": ["Our DFT code projects the states on free atoms' orbitals, made orthogonal by Löwdin's method, and our own script averages over energy, so counts and shares are approximate.", "A shell's centre is the mean energy of the middle 80% of its filled states, over all its element's atoms, and its marks are the means around their 10% and 90% points. Its count includes its share of the bonds, so a formally empty shell has one too.", "What a shell has below the lowest energy that is counted, as in the 2s bands of N, O and F, is left out, so its count can be short.", "Energies are from the valence-band top, and states are counted down to −12 eV, or −17 for Ba 5p and Sb 5s. A shell may have gaps between its marks, so its centre is a mean and needn't be a level. Weight in a distant band can pull a mark far out, and the centre too.", "The shares of the highest filled and the lowest empty state are means over any states that are degenerate with them. Those within 0.3 eV can differ, since a flatter band nearby can outweigh that state.", "The rest of the states lies in shells that aren't named, such as most elements' outer s, or in no orbital, as between the atoms. Most metals' empty p shells aren't projected on, so their neighbours' counts and shares take in part of that weight.", "The empty d shells of Ba and Ca are projected on for the shares, and not for the counts.", "The d shells of Ba and Ca are wide enough to take in part of the neighbours' states, so their weight in the filled states can be too high.", "These states are calculated without spin–orbit coupling, which would split Ba 5p and Sb 5p.", "The remaining notes are on the crystal's structure and ground state.", "The gap of a halide in r²SCAN is typically 25 to 35% too narrow, by our tests."], "caution": "The crystal's structure or ground state is in some doubt; see the notes after the results.", "structure": {"cell": {"a": 6.312, "b": 10.397, "c": 9.857, "beta": 89.51}, "sites": [["Ba", "4e", 0.2347, 0.1543, 0.0081], ["Ca", "4e", 0.1682, 0.5673, 0.8583], ["Sb", "4e", 0.3039, 0.6196, 0.2177], ["F", "4e", -0.0451, 0.2322, 0.2027], ["F", "4e", 0.0216, 0.5323, 0.6527], ["F", "4e", 0.0702, 0.1174, 0.4768], ["F", "4e", 0.4121, 0.6507, 0.0075], ["F", "4e", 0.3728, 0.0893, 0.2668], ["F", "4e", 0.4173, 0.7026, 0.7299], ["F", "4e", 0.359, 0.5919, 0.4217]], "relaxed_in": "r²SCAN", "starting_structure": "a calculated one from the Materials Project"}, "values": {"filled_shells": {"Ba 5p": {"electrons_per_atom": 6.0, "centre_eV": -10.05, "lower_mark_eV": -10.2, "upper_mark_eV": -9.2}, "Sb 5s": {"electrons_per_atom": 1.6, "centre_eV": -5.17, "lower_mark_eV": -8.3, "upper_mark_eV": -0.1}, "Sb 5p": {"electrons_per_atom": 1.2, "centre_eV": -3.95, "lower_mark_eV": -5.1, "upper_mark_eV": -0.1}, "F 2p": {"electrons_per_atom": 5.7, "centre_eV": -2.93, "lower_mark_eV": -4.8, "upper_mark_eV": -1.8}}, "shares_within_0.3_eV_of_the_valence_band_top_percent": {"F 2p": 56, "Sb 5s": 29, "Sb 5p": 11, "Ba 5d": 1, "Ca 3d": 1, "the rest": 3}, "shares_within_0.3_eV_of_the_conduction_band_bottom_percent": {"Sb 5p": 53, "F 2p": 13, "Ba 5d": 9, "Ca 3d": 5, "Sb 5s": 3, "the rest": 17}, "shares_of_the_highest_filled_state_percent": {"F 2p": 57, "Sb 5s": 29, "Sb 5p": 12, "Ba 5d": 1, "the rest": 2}, "shares_of_the_lowest_empty_state_percent": {"Sb 5p": 50, "F 2p": 12, "Ba 5d": 10, "Ca 3d": 6, "Sb 5s": 3, "the rest": 18}}, "ground_state": {"method": "r²SCAN", "program": "our DFT code", "energy_above_hull_meV_per_atom": 77, "magnetic_order": "none"}, "notes_on_the_results": {"notes": ["The highest energy at which Ba 5p holds most of the states is −9.90 eV, and the next band begins 1.60 eV above that.", "The remaining notes are on the crystal's structure and ground state.", "The crystal's relaxation moved far from the starting structure.", "Started from a learned potential's guess instead, DFT relaxes the crystal into another form, with space group P2_1/c and 15.80 Å³ per atom, which is 6 meV per atom lower.", "Another structure of this formula, one from the Materials Project in space group P2_1/c too but with its atoms arranged differently, lies 6 meV per atom below the crystal."]}, "run_times": {"this_property": ["Our DFT code, r²SCAN single point with density of states, 2 runs (40 atoms, 36 k-points, 324-point k-mesh for the density of states): 2.9 to 4.4 min each on 16 vCPUs (Intel Xeon).", "Of these, the runs added for the analysis of the shells (methods run: r²SCAN) used 46 vCPU-minutes.", "Of these, the runs added for the analysis of the band edges (methods run: r²SCAN) used 70 vCPU-minutes.", "A calculation may also rest on runs that weren't added for it."]}}